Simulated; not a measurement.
{"formula": "Ca4AgSn3", "space_group": "P4/mmm", "property": "plasma frequency and Fermi velocity", "method": {"name": "r²SCAN", "program": "The DFT code and BoltzTraP2 26.3.1", "known_error": "In our tests on 28 metals, its plasma frequencies missed the measured ones by 13% in the median and were mostly too high, most of all in the magnets Fe and FeSn, at 1.7 and 2.6 times the measured."}, "notes": ["BoltzTraP2 interpolated the bands from 4059 irreducible k-points. The sums over the Fermi surface are at 300 K, without spin–orbit coupling. The plasma frequency is Drude's, unscreened. All electrons are taken to have one mean free path λ, which isn't calculated. Correlations that make electrons heavier are left out."], "structure": {"cell": {"a": 5.336, "c": 7.685}, "sites": [["Ca", "4i", 0, 0.5, 0.2444], ["Ag", "1a", 0, 0, 0], ["Sn", "1b", 0, 0, 0.5], ["Sn", "1c", 0.5, 0.5, 0], ["Sn", "1d", 0.5, 0.5, 0.5]], "relaxed_in": "r²SCAN", "starting_structure": "a calculated one from the Alexandria database"}, "values": {"plasma_frequency_eV": 4.32, "rms_fermi_velocity_1e5_m_per_s": 7.78, "resistivity_times_mean_free_path_1e-16_ohm_m2": 22.4, "lowest_plasma_frequency_eV": 4.31, "highest_plasma_frequency_eV": 4.32, "resistivity_times_mean_free_path_along_best_axis_1e-16_ohm_m2": 22.4, "resistivity_times_mean_free_path_along_worst_axis_1e-16_ohm_m2": 22.5}, "ground_state": {"method": "r²SCAN", "program": "dft", "energy_above_hull_meV_per_atom": 74, "magnetic_order": "none"}, "notes_on_the_results": {"notes": ["The plasma frequency is 4.32 eV in the ab plane and 4.31 along c, with a root mean square of 4.32. On their own k-mesh, these sums have 0.32 states per eV and atom at the Fermi level.", "The resistivity times λ is 22.4 × 10⁻¹⁶ Ω m² in the ab plane and 22.5 along c, with a harmonic mean of 22.4."]}, "run_times": {"this_property": ["r²SCAN single point with band energies, 2 runs (8 atoms, 216 k-points): 20 s (bands at 48 k-points) and 26 s (bands at 100 k-points) on 4 vCPUs (AMD EPYC).", "r²SCAN single point with band energies, 10 runs (8 atoms, 216 k-points): from 10 s (bands at 245 k-points) to 39 s (bands at 2,030 k-points) on 16 vCPUs (AMD EPYC), summing to 3.3 min.", "BoltzTraP2, band interpolation and Boltzmann transport, 5 runs (8 atoms, 4 bands): from 4 s (48 irreducible k-points) to 21 s (1,521 irreducible k-points) on 4 vCPUs (AMD EPYC), summing to 44 s.", "BoltzTraP2, band interpolation and Boltzmann transport (8 atoms, 4 bands, 4,059 irreducible k-points): 86 s on 32 vCPUs (AMD EPYC).", "Together these used 1.8 vCPU-hours."]}}